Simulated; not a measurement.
{"formula": "Ba2Sb2O5", "space_group": "Pnma", "property": "band gap", "method": {"name": "HSE06, without phonons or spin–orbit coupling, but for the values that name the coupling", "program": "dft", "known_error": "In our tests on 31 oxides and halides of Zn, Cd, Ga, In, Ge, Sn or Sb, HSE06's gap was nearly always narrower than the measured one, by 0.55 eV on average."}, "notes": ["HSE06's band edges were sought on its k-mesh, at points where the ground state's bands lie at or near their edges, and where its own levels pointed to a narrower gap. So a place that symmetry doesn't fix is usually taken from those bands, and is only rough.", "The change that spin–orbit coupling makes to the gap is from HSE06 made self-consistent with it.", "Coordinates of k are in the reciprocal axes of the conventional cell."], "caution": "The crystal's structure or ground state is in some doubt; see the notes after the results.", "structure": {"cell": {"a": 14.55, "b": 6.387, "c": 8.101}, "sites": [["Ba", "4c", 0.0699, 0.25, 0.1248], ["Ba", "4c", 0.0748, 0.25, 0.6256], ["Sb", "4c", 0.3183, 0.25, 0.386], ["Sb", "4c", 0.3218, 0.25, 0.8672], ["O", "4c", 0.2843, 0.25, 0.6274], ["O", "8d", 0.0891, 0.5264, 0.3703], ["O", "8d", 0.0926, 0.5265, 0.8796]], "relaxed_in": "r²SCAN", "starting_structure": "a calculated one from the Materials Project"}, "values": {"band_gap_eV": 3.38, "gap_type": "indirect, but nearly direct", "valence_top_at": "Γ", "conduction_bottom_at": "near k = (0, 0.14, 0)", "least_direct_gap_eV": 3.39, "least_direct_gap_at": "Γ", "band_gap_with_spin_orbit_eV": 3.38, "least_direct_gap_with_spin_orbit_eV": 3.39}, "ground_state": {"method": "r²SCAN", "program": "dft", "energy_above_hull_meV_per_atom": 0, "band_gap_eV": 2.81, "band_gap_with_spin_orbit_eV": 2.81, "magnetic_order": "none"}, "notes_on_the_results": {"notes": ["At their nearest, the two edges' k-points lie 0.14 Å⁻¹ apart.", "The remaining notes are on the crystal's structure and ground state.", "Learned potentials relaxed some other structures of this formula and put them higher, and DFT didn't calculate them, so one may still be lower."]}, "run_times": {"this_property": ["HSE06 single point with band energies (36 atoms, 18 k-points, bands at 6 k-points): 48 s on 32 vCPUs (AMD EPYC).", "HSE06 single point with band energies (36 atoms, 6 k-points, bands at 1 k-point): 26 s on 16 vCPUs (AMD EPYC).", "HSE06+SOC single point with band energies (36 atoms, 6 k-points, bands at 1 k-point): 80 s on 32 vCPUs (AMD EPYC).", "Together these used 75 vCPU-minutes."]}}